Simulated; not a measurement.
{"material": "Zr₃In on SiGe(001)", "family": "metallic compounds on silicon and germanium", "design": {"semiconductor": "SiGe", "face": "(001)", "contact": "Zr3In"}, "name": "Zr₃In on SiGe(001)", "semiconductor": "SiGe", "semiconductor_face": "(001)", "contact": "Zr3In", "contact_structure": "relaxed from COD 1539279", "contact_space_group": "Pm-3m", "spin": "none, so any magnetic order is left out", "terminating_element": null, "segregated_element": null, "method": "Periodic cells of alternating semiconductor and contact, each with two interfaces and its own orientation of the contact, which takes the strain. The learned potential PET-MAD chose each cell's endings and arrangement. Our DFT code then relaxed all but the semiconductor's middle in r²SCAN (PAW, 480 eV). A barrier joins r²SCAN's Fermi level to the bulk's HSE06 band edges through the electrostatic potential in that middle, with spin–orbit coupling in the valence edge. It and the interface energy are means of the cell's two interfaces. The interface energy is against the bulk semiconductor and the strained contact, whose strain energy is the learned potential's, at the chemical potentials given, which are in the middle of any range that is left free, and against the pure element for any added atoms. That with no reservoir has each cell at the potentials that favour it least, of those that the two crystals allow. A relaxation has settled once its forces are under 0.12 eV/Å and the next step promises under 0.03 eV, or once they are under 0.35 eV/Å and two steps have gained under 0.03 eV.", "check_against_measurements": {"summary": "This method failed its comparison with measurements on such contacts. Against published barriers of 12 compound contacts on Si and Ge, half of them sputtered nitrides and most with one reading, it was 0.30 eV off (root mean square). The difference between two contacts was 0.36 eV off, which is worse than the 0.26 eV of predicting none, and had the right sign in only 7 of 18 pairs that differ by 0.2 eV or more. Three of the nitrides, including the worst miss, had an amorphous layer at the interface, which the calculation lacks, but it fails without them too. SiGe and interface energies are unchecked. So these values are this method's, and aren't known to be a real contact's.", "properties": {}}, "notes": ["every interface is clean and at 0 K; the search lets the outer 3 to 4 Å of each crystal mix, which for a reactive metal can take up most or all of the contact, as that may be only 11 Å thick", "the search is short and can miss the lowest arrangement, and the barriers have no image lowering or band bending", "the k-mesh is shifted to leave out the zone's centre, so states at a band's very edge aren't sampled; a negative barrier means that the Fermi level lies in the band, and its size is rough", "VASP supplied the band edges' small steps from the k-mesh to the true extrema, and the spin–orbit shift", "SiGe is an ordered crystal, which stands for the alloy with equal parts"], "caution": "Some of these results are doubtful; see the notes after them.", "electron_barrier_eV": 0.69, "hole_barrier_eV": 0.34, "hse06_band_gap_eV": 1.03, "interface_energy_J_per_m2": -0.19, "interface_energy_with_no_reservoir_J_per_m2": -0.05, "values_are": "means over the cells", "cells_without_a_result": 0, "barrier_standard_error_eV": 0.23, "barrier_standard_error_is": "from the difference between a cell's two interfaces", "chemical_potentials_against_the_elements_eV": {"Si": 0.01, "Ge": 0.01, "Zr": -0.2, "In": -0.63}, "cells": [{"contact_face": "(100)", "contact_strains_percent": [-1.8, -1.8], "area_angstrom2": 76.9, "formula": "Ge38In12Si37Zr42", "electron_barrier_eV": 0.69, "hole_barrier_eV": 0.34, "interface_energy_J_per_m2": -0.19, "rough_electron_barriers_at_the_semiconductors_upper_and_lower_faces_from_the_field_in_its_middle_eV": [0.92, 0.46], "depth_of_the_deepest_atom_whose_bonding_differs_from_the_bulks_angstrom": 4.5, "k_mesh": [4, 4, 1], "largest_force_eV_per_angstrom": 0.061, "relaxation_settled": true, "thickest_mixed_layer_angstrom": 2.7, "contact_atoms": 54, "contact_atoms_over_3.6_angstrom_from_the_semiconductors": 24, "structure_from_the_learned_potential": {"lattice_angstrom": [[3.921, 7.841, 0.0], [-7.841, 3.921, 0.0], [-3.112, -1.201, 36.001]], "species": ["In", "In", "In", "In", "Zr", "Zr", "Zr", "Zr", "Ge", "Ge", "Zr", "Ge", "Zr", "Zr", "Zr", "Zr", "Zr", "Zr", "Si", "Si", "Zr", "Si", "Zr", "Si", "Si", "Ge", "Ge", "Ge", "Ge", "Ge", "Si", "Si", "Si", "Si", "Si", "Ge", "Ge", "Ge", "Ge", "Ge", "Si", "Si", "Si", "Si", "Si", "Ge", "Ge", "Ge", "Ge", "Ge", "Si", "Si", "Si", "Si", "Si", "Ge", "Ge", "Ge", "Ge", "Ge", "Si", "Si", "Si", "Si", "Si", "Ge", "Ge", "Ge", "Ge", "Ge", "Si", "Si", "Si", "Si", "Si", "Ge", "Ge", "Ge", "Ge", "Ge", "Si", "Si", "Ge", "Si", "Si", "Si", "Ge", "Zr", "Zr", "Zr", "Si", "Zr", "Zr", "Ge", "Ge", "Si", "Ge", "Zr", "Zr", "Zr", "Zr", "In", "In", "In", "In", "Zr", "Zr", "Zr", "Zr", "Zr", "Zr", "Zr", "Zr", "In", "In", "In", "In", "Zr", "Zr", "Zr", "Zr", "Zr", "Zr", "Zr", "Zr", "Zr", "Zr", "Zr", "Zr"], "cartesian_positions_angstrom": [[-5.767, 2.68, -14.326], [0.135, 4.706, -14.0], [-1.674, 0.895, -14.053], [-3.655, 6.82, -13.977], [3.121, 5.83, -13.872], [1.249, 1.566, -13.616], [-3.047, 3.704, -13.635], [-0.611, 7.787, -13.533], [-4.729, 4.834, -11.78], [-3.23, 1.626, -11.73], [-0.703, 2.973, -11.704], [0.647, 5.78, -11.491], [2.699, 3.932, -11.433], [-2.047, 5.896, -11.503], [-6.014, 2.199, -11.505], [-1.147, -0.342, -11.301], [1.199, 1.275, -9.844], [-3.472, 3.514, -9.684], [-4.054, 6.168, -9.709], [-4.015, 9.647, -9.527], [0.01, 7.898, -9.481], [-1.448, 1.749, -9.354], [-0.001, 4.211, -9.088], [-5.737, 2.022, -8.78], [-1.958, 6.009, -8.737], [2.44, 7.366, -8.218], [2.531, 3.799, -8.305], [-5.804, 4.068, -7.514], [-1.967, 3.925, -7.326], [-1.849, 7.926, -7.283], [0.279, 7.838, -6.296], [-3.948, 3.925, -6.136], [-3.971, 7.834, -6.268], [-0.003, -0.026, -6.286], [0.18, 3.942, -6.291], [-3.921, 1.96, -4.852], [-3.921, 5.881, -4.852], [-3.921, 9.802, -4.852], [0.0, 1.96, -4.852], [0.0, 5.881, -4.852], [1.96, 5.881, -3.465], [-1.96, 1.96, -3.465], [-1.96, 5.881, -3.465], [-1.96, 9.802, -3.465], [-5.881, 5.881, -3.465], [1.96, 7.841, -2.079], [-1.96, 3.921, -2.079], [-1.96, 7.841, -2.079], [-5.881, 3.921, -2.079], [1.96, 3.921, -2.079], [-3.921, 7.841, -0.693], [0.0, 0.0, -0.693], [0.0, 3.921, -0.693], [0.0, 7.841, -0.693], [-3.921, 3.921, -0.693], [-3.921, 9.802, 0.693], [0.0, 1.96, 0.693], [0.0, 5.881, 0.693], [-3.921, 1.96, 0.693], [-3.921, 5.881, 0.693], [-1.96, 5.881, 2.079], [-1.96, 9.802, 2.079], [-5.881, 5.881, 2.079], [1.96, 5.881, 2.079], [-1.96, 1.96, 2.079], [-1.96, 7.841, 3.465], [-5.881, 3.921, 3.465], [1.96, 3.921, 3.465], [1.96, 7.841, 3.465], [-1.96, 3.921, 3.465], [0.0, 3.921, 4.852], [0.0, 7.841, 4.852], [-3.921, 3.921, 4.852], [-3.921, 7.841, 4.852], [0.0, 0.0, 4.852], [0.138, 5.848, 6.207], [-4.017, 2.021, 6.324], [-3.98, 5.878, 6.242], [-3.967, 9.791, 6.271], [-0.004, 1.972, 6.327], [-7.158, 4.232, 8.113], [-1.938, 5.073, 7.21], [-5.714, 6.314, 8.005], [-1.992, 2.694, 7.568], [1.986, 6.048, 7.748], [-2.063, 10.013, 7.8], [-1.463, 6.67, 8.811], [2.015, 8.346, 9.329], [-1.986, 4.198, 10.032], [-2.235, 8.644, 10.275], [-3.797, 6.415, 10.001], [-5.671, 4.511, 10.267], [2.057, 4.416, 9.974], [3.76, 6.706, 10.722], [0.004, 2.408, 10.642], [0.178, 6.421, 10.689], [0.063, 10.128, 10.704], [2.047, 8.508, 12.411], [-0.013, 4.479, 12.683], [-3.923, 6.482, 12.716], [-1.993, 10.42, 12.832], [-0.967, 7.464, 12.96], [2.895, 5.438, 12.996], [-2.932, 3.591, 12.981], [1.037, 1.577, 13.049], [0.056, 9.43, 15.167], [3.882, 7.461, 15.183], [-1.942, 5.467, 15.185], [1.954, 3.563, 15.209], [-2.904, 8.42, 15.156], [0.968, 6.52, 15.179], [-4.892, 4.519, 15.199], [-0.977, 2.532, 15.178], [-0.966, 7.478, 17.453], [2.963, 5.506, 17.434], [-2.938, 3.53, 17.516], [0.985, 1.565, 17.466], [-1.952, 10.405, 17.468], [1.976, 8.449, 17.496], [-3.899, 6.47, 17.462], [-0.007, 4.52, 17.467], [0.003, 9.442, 19.822], [3.946, 7.482, 19.754], [-1.982, 5.509, 19.812], [1.976, 3.494, 19.625], [-2.886, 8.42, 19.721], [0.964, 6.496, 19.664], [-4.908, 4.535, 19.854], [-0.956, 2.553, 19.841]]}, "structure_relaxed_in_r2scan": {"lattice_angstrom": [[3.921, 7.841, 0.0], [-7.841, 3.921, 0.0], [-3.066, -1.219, 36.03]], "species": ["In", "In", "In", "In", "Zr", "Zr", "Zr", "Zr", "Ge", "Ge", "Zr", "Ge", "Zr", "Zr", "Zr", "Zr", "Zr", "Zr", "Si", "Si", "Zr", "Si", "Zr", "Si", "Si", "Ge", "Ge", "Ge", "Ge", "Ge", "Si", "Si", "Si", "Si", "Si", "Ge", "Ge", "Ge", "Ge", "Ge", "Si", "Si", "Si", "Si", "Si", "Ge", "Ge", "Ge", "Ge", "Ge", "Si", "Si", "Si", "Si", "Si", "Ge", "Ge", "Ge", "Ge", "Ge", "Si", "Si", "Si", "Si", "Si", "Ge", "Ge", "Ge", "Ge", "Ge", "Si", "Si", "Si", "Si", "Si", "Ge", "Ge", "Ge", "Ge", "Ge", "Si", "Si", "Ge", "Si", "Si", "Si", "Ge", "Zr", "Zr", "Zr", "Si", "Zr", "Zr", "Ge", "Ge", "Si", "Ge", "Zr", "Zr", "Zr", "Zr", "In", "In", "In", "In", "Zr", "Zr", "Zr", "Zr", "Zr", "Zr", "Zr", "Zr", "In", "In", "In", "In", "Zr", "Zr", "Zr", "Zr", "Zr", "Zr", "Zr", "Zr", "Zr", "Zr", "Zr", "Zr"], "cartesian_positions_angstrom": [[-5.83, 2.7, -14.288], [0.069, 4.75, -13.992], [-1.706, 0.88, -14.006], [-3.7, 6.854, -13.964], [3.045, 5.817, -13.786], [1.221, 1.614, -13.561], [-3.069, 3.704, -13.612], [-0.67, 7.831, -13.476], [-4.754, 4.804, -11.728], [-3.254, 1.675, -11.658], [-0.719, 3.016, -11.683], [0.636, 5.827, -11.493], [2.66, 3.94, -11.383], [-2.088, 5.919, -11.507], [-6.087, 2.192, -11.444], [-1.165, -0.306, -11.186], [1.171, 1.403, -9.854], [-3.573, 3.55, -9.556], [-4.051, 6.212, -9.718], [-4.132, 9.657, -9.393], [-0.09, 7.912, -9.532], [-1.472, 1.867, -9.302], [0.01, 4.255, -9.072], [-5.825, 1.974, -8.729], [-1.975, 5.956, -8.751], [2.353, 7.511, -8.126], [2.525, 3.764, -8.249], [-5.834, 4.085, -7.567], [-1.958, 3.898, -7.29], [-1.838, 7.851, -7.283], [0.28, 7.822, -6.27], [-3.99, 3.916, -6.15], [-3.948, 7.832, -6.245], [0.012, -0.015, -6.276], [0.164, 3.953, -6.265], [-3.921, 1.96, -4.852], [-3.921, 5.881, -4.852], [-3.921, 9.802, -4.852], [0.0, 1.96, -4.852], [0.0, 5.881, -4.852], [1.96, 5.881, -3.465], [-1.96, 1.96, -3.465], [-1.96, 5.881, -3.465], [-1.96, 9.802, -3.465], [-5.881, 5.881, -3.465], [1.96, 7.841, -2.079], [-1.96, 3.921, -2.079], [-1.96, 7.841, -2.079], [-5.881, 3.921, -2.079], [1.96, 3.921, -2.079], [-3.921, 7.841, -0.693], [0.0, 0.0, -0.693], [0.0, 3.921, -0.693], [0.0, 7.841, -0.693], [-3.921, 3.921, -0.693], [-3.921, 9.802, 0.693], [0.0, 1.96, 0.693], [0.0, 5.881, 0.693], [-3.921, 1.96, 0.693], [-3.921, 5.881, 0.693], [-1.96, 5.881, 2.079], [-1.96, 9.802, 2.079], [-5.881, 5.881, 2.079], [1.96, 5.881, 2.079], [-1.96, 1.96, 2.079], [-1.96, 7.841, 3.465], [-5.881, 3.921, 3.465], [1.96, 3.921, 3.465], [1.96, 7.841, 3.465], [-1.96, 3.921, 3.465], [0.0, 3.921, 4.852], [0.0, 7.841, 4.852], [-3.921, 3.921, 4.852], [-3.921, 7.841, 4.852], [0.0, 0.0, 4.852], [0.175, 5.855, 6.187], [-4.042, 2.033, 6.335], [-3.937, 5.886, 6.226], [-3.927, 9.796, 6.28], [-0.154, 1.938, 6.269], [-7.004, 4.481, 8.017], [-1.882, 5.111, 7.188], [-5.478, 6.465, 8.107], [-2.06, 2.739, 7.592], [2.015, 6.096, 7.716], [-2.049, 10.12, 7.835], [-1.519, 6.728, 8.811], [2.046, 8.354, 9.342], [-1.954, 4.215, 10.037], [-2.188, 8.677, 10.337], [-3.788, 6.424, 10.036], [-5.672, 4.504, 10.26], [2.1, 4.556, 10.024], [3.783, 6.689, 10.745], [0.023, 2.425, 10.666], [0.152, 6.52, 10.697], [0.086, 10.199, 10.67], [1.98, 8.479, 12.364], [-0.002, 4.508, 12.661], [-3.949, 6.486, 12.728], [-1.955, 10.434, 12.848], [-1.002, 7.474, 13.004], [2.89, 5.452, 13.031], [-2.903, 3.592, 13.003], [1.015, 1.559, 13.065], [0.057, 9.451, 15.231], [3.879, 7.435, 15.239], [-1.936, 5.448, 15.217], [1.945, 3.582, 15.275], [-2.911, 8.422, 15.232], [0.958, 6.529, 15.239], [-4.894, 4.536, 15.247], [-0.962, 2.52, 15.223], [-0.973, 7.471, 17.483], [2.96, 5.512, 17.494], [-2.935, 3.538, 17.534], [0.978, 1.557, 17.491], [-1.943, 10.408, 17.524], [1.965, 8.452, 17.529], [-3.906, 6.471, 17.498], [-0.002, 4.505, 17.509], [0.019, 9.449, 19.862], [3.937, 7.472, 19.772], [-1.988, 5.506, 19.81], [1.981, 3.507, 19.633], [-2.868, 8.398, 19.748], [0.939, 6.497, 19.697], [-4.915, 4.57, 19.862], [-0.94, 2.571, 19.824]]}}], "notes_on_the_results": {"notes": ["at hole barriers under 0.13 eV the Fermi level is inside r²SCAN's own valence band, whose holes may hold the barrier up", "in its cell the two crystals have mixed, so the interface isn't abrupt: the barrier there is that of the mixed layer found, and not of the contact's own crystal and face, and the interface energy includes the heat of that reaction, as far as this thin cell and short search let it go", "the search could add or remove atoms at the chemical potentials given, as if from a reservoir, and the interface energy includes what that gained; had the two crystals been their only source, with pure elements left over, the same cells would give −0.05 J/m², or less if those elements reacted in turn"]}, "run_times": ["structure search with the learned potential PET-MAD (129 atoms): 676 s on 16 vCPUs (AMD EPYC).", "r²SCAN relaxation in our DFT code (129 atoms): 139 s on 16 vCPUs (AMD EPYC).", "r²SCAN single point in our DFT code (129 atoms): 637 s on 16 vCPUs (AMD EPYC)."]}